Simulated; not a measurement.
{"title": "an adsorbed RhBr taking Br from the terrace, and leaving as RhBr₂, on Rh(111) with 4 Br on the cell's terrace", "sort": "a metal adatom's uptake of a ligand, and its desorption", "process": "chemical etching, by neutral molecules or atoms in a vacuum, with no ions, light or solvent", "equation": "*RhBr + *Br → RhBr₂(g)", "notation": "A star marks an atom or group that is bound to the metal, and (g) one molecule in the gas. The adatom is written with every ligand that touches it, whether or not that also touches the terrace.", "surface": "Rh(111), with one Rh adatom as *RhBr, and 4 further Br on the terrace in each cell (4.0 per nm²). A learned potential relaxed 240 arrangements, and DFT 3 of the lowest that have just those ligands on the adatom, a further Br near it and a whole terrace. The lowest that kept those ligands and the terrace in DFT began the search for paths. But the energies count from a form that r²SCAN+rVV10 puts about 0.10 eV lower. It came from a later check, which compared the minima that DFT had already met with any new ones that a learned potential proposed and DFT relaxed, with the further Br at any distance. Another may be lower still.", "series": [{"series": "A metal's adatom takes a ligand from the terrace and desorbs (the element that it takes: Br; the atoms of that element that it already has: 1; its other ligands, which are O atoms: 0; the atoms of that element on the cell's terrace: 4)", "what_changes": "the metal and its face", "here": "Rh on Rh(111)"}, {"series": "A metal's adatom takes a ligand from the terrace and desorbs (the metal and its face: Rh on Rh(111); the atoms of that element that it already has: 1; its other ligands, which are O atoms: 0; the atoms of that element on the cell's terrace: 4)", "what_changes": "the element that it takes", "here": "Br"}, {"series": "A metal's adatom takes a ligand from the terrace and desorbs (the metal and its face: Rh on Rh(111); the element that it takes: Br; its other ligands, which are O atoms: 0; the atoms of that element on the cell's terrace: 4)", "what_changes": "the atoms of that element that it already has", "here": 1}, {"series": "A metal's adatom takes a ligand from the terrace and desorbs (the metal and its face: Rh on Rh(111); the element that it takes: Br; the atoms of that element that it already has: 1; its other ligands, which are O atoms: 0)", "what_changes": "the atoms of that element on the cell's terrace", "here": 4}], "method": {"slab": "The slab was cut from the bulk crystal, with 4 atomic layers. The lowest 2 are held at the bulk's places. For this record DFT relaxed all but the 32 held atoms of the slab's 70 (Rh₆₅Br₅), in a periodic cell of 10.71 by 10.71 Å at 120° (0.99 nm²) that is 22.5 Å high.", "dft": "Plane-wave PAW DFT, with a cutoff of 510 eV (around which the plane waves fade out), a 3×3 mesh of k-points centred on Γ, Gaussian smearing of 0.2 eV and a dipole correction. Each gas is one molecule in a box, at the same cutoff. Structures were converged on r²SCAN+rVV10's own forces, to 0.03 eV/Å unless a doubt says otherwise, by our optimiser, in which a learned potential only chooses the next point. Each energy is then a single point with a search for lower electronic states, magnetic ones included. That search keeps the metal's magnetic order.", "search": "Paths were searched with the potential PET-MAD (PET-MAD-S 1.6, learned from r²SCAN without spin), with D3(BJ) added. From 4 choices of reacting atoms it relaxed 381 poses with the bonds half made, tried to climb from 10 of them to saddles, and drove the bonds from 40 other starts, and found 40 paths, repeats included. The choices were of these sorts: with Br pulled along the terrace; with Br pulled off the terrace. 6 of the lowest paths were then tried in DFT. Each saddle has a negative curvature in DFT, and was followed down on both sides. A lower path, or another reaction altogether, may exist. Beside those counts, a second search from 50 new starts, with another learned potential, offered DFT two further paths. DFT's choice at that stage came from it. The path from those searches leaves out a move of over 1 Å on the terrace. So a learned potential tried 122 hops, turns and uptakes, in search of a whole route, with any minima that the terrace's symmetry or an exchange of like atoms relates taken as one. DFT sized 1 route, by a few steps of relaxation at new minima, and across the proposed modes of new saddles. The record gives the best that DFT then followed, with each saddle converged and followed down on both sides. ", "zero_point_terms": "They are harmonic, from the vibrations of 9 atoms at and around the reacting bonds, with all the others held.", "warnings": "The optimiser's points go through the program's interface for dynamics, which can warn of a trajectory's energy whenever the search jumps to an unrelated structure. A real change of electronic state at a given structure shows against its single point, and is then listed as a doubt."}, "known_errors": ["This sort of step hasn't been checked against measurements. In a related check of 14 measured bonds of H, O, Cl and I atoms to metals, r²SCAN+rVV10 overbound by a mean 12% (28% in the four with a halogen), where RPBE erred by 5%.", "In 25 such steps whose site and path were searched again, from other seeds and harder, the barrier moved by a mean 0.09 eV (16%). It fell by 0.1 to 0.2 eV in four, and rose by 0.1 to 0.5 eV in six. ", "Energies are electronic ones, extrapolated to no smearing, with no zero-point, thermal or entropy terms and no spin–orbit coupling. They hold for this slab and coverage, and the slab's size wasn't varied for this case.", "The adatom stands for one that a step edge, an ion or earlier etching has supplied, and the cost of making it isn't included. Real metals often etch through a thicker reacted layer, or as dimers and trimers, which weren't calculated."], "doubts": ["The leaving molecule has an open shell, for which semilocal DFT without spin–orbit coupling is less sure. That bears only on the energies to the gas.", "Some of these results are doubtful; see the notes after them."], "reacting_bonds": {"mechanism_searched": "The adatom binds one more Br, which may also stay bound to the terrace. The path ends at the adsorbed RhBr₂, if that has a minimum, and the desorption is then given only as an energy.", "bonds_to_form": ["Rh65–Br68"], "bonds_free_to_break_or_stay": ["Rh49–Br68", "Rh50–Br68", "Rh61–Br68"]}, "outcome": "One saddle was found on the path. The step's largest rise is from the path's end to the products apart. The barrier's saddle is that of the approach across the terrace, with the new bond's atoms still 4.2 Å apart. At the path's end the new ligand is on 1 terrace atom.", "values": [{"quantity": "barrier", "definition": "The energy of the saddle less that of the surface before the step.", "eV": {"r²SCAN+rVV10": 0.11, "rev-vdW-DF2": 0.12, "RPBE": 0.13}, "agreement": "The slab's 2 methods with dispersion span 0.01 eV, or 9% of r²SCAN+rVV10's value.", "zero_point_term_to_add_eV": {"r²SCAN+rVV10": -0.01}}, {"quantity": "reverse barrier", "definition": "The energy of the saddle less that of the path's end.", "eV": {"r²SCAN+rVV10": 0.33, "rev-vdW-DF2": 0.34, "RPBE": 0.4}, "agreement": "The slab's 2 methods with dispersion span 0.01 eV, or 3% of r²SCAN+rVV10's value.", "zero_point_term_to_add_eV": {"r²SCAN+rVV10": -0.01}}, {"quantity": "largest rise", "definition": "Each method's own largest rise from one state to a later one, between the reactants and the products, among the states that it calculated. In r²SCAN+rVV10 it's from the path's end to the products apart.", "eV": {"r²SCAN+rVV10": 4.55, "rev-vdW-DF2": 4.41, "RPBE": 2.57}, "agreement": "The slab's 2 methods with dispersion span 0.14 eV, or 3% of r²SCAN+rVV10's value.", "zero_point_term_to_add_eV": {"r²SCAN+rVV10": -0.02}}, {"quantity": "reaction energy", "definition": "The energy of the products apart less that of the surface before the step. It's negative where the step releases energy. The surface after is the lowest of 3 relaxed forms.", "eV": {"r²SCAN+rVV10": 4.33, "rev-vdW-DF2": 4.2, "RPBE": 2.3}, "agreement": "The slab's 2 methods with dispersion agree on the sign, and span 0.13 eV, or 3% of r²SCAN+rVV10's value. RPBE, without dispersion, has the same sign as r²SCAN+rVV10.", "zero_point_term_to_add_eV": {"r²SCAN+rVV10": -0.02}}, {"quantity": "reaction energy before anything leaves", "definition": "The energy of the path's end less that of the surface before the step. The path's end may not be the adsorbed product's lowest form.", "eV": {"r²SCAN+rVV10": -0.22, "rev-vdW-DF2": -0.21, "RPBE": -0.27}, "zero_point_term_to_add_eV": {"r²SCAN+rVV10": 0.0}}, {"quantity": "desorption energy of what leaves", "definition": "The energy of the products apart less that of the path's end. It includes the surface's relaxation afterwards, and no barrier to it was searched for. The path's end may not be the adsorbed product's lowest form.", "eV": {"r²SCAN+rVV10": 4.55, "rev-vdW-DF2": 4.41, "RPBE": 2.57}, "agreement": "The slab's 2 methods with dispersion agree on the sign, and span 0.14 eV, or 3% of r²SCAN+rVV10's value. RPBE, without dispersion, has the same sign as r²SCAN+rVV10.", "zero_point_term_to_add_eV": {"r²SCAN+rVV10": -0.02}}, {"quantity": "reaction energy to the lowest adsorbed product found", "definition": "The energy of the lowest adsorbed product found, less that of the surface before the step. It came from a later check, which compared the minima that DFT had already met with any new ones that a learned potential proposed and DFT relaxed. No path to it is given. In it the adatom is on 3 terrace atoms, and has Br at 2.42 Å (on 1 terrace atom) and Br at 2.42 Å (on 1 terrace atom).", "eV": {"r²SCAN+rVV10": -0.48, "rev-vdW-DF2": -0.47, "RPBE": -0.5}, "agreement": "The slab's 2 methods with dispersion agree on the sign, and span 0.01 eV, or 2% of r²SCAN+rVV10's value. RPBE, without dispersion, has the same sign as r²SCAN+rVV10."}, {"quantity": "desorption energy from the lowest adsorbed product found", "definition": "The energy of the products apart less that of this adsorbed product. No barrier to it was searched for.", "eV": {"r²SCAN+rVV10": 4.81, "rev-vdW-DF2": 4.67, "RPBE": 2.8}, "agreement": "The slab's 2 methods with dispersion agree on the sign, and span 0.14 eV, or 3% of r²SCAN+rVV10's value. RPBE, without dispersion, has the same sign as r²SCAN+rVV10."}], "rate_constants": {"about": "log₁₀ of rates in s⁻¹ over one saddle at one site, by harmonic transition-state theory. Each takes its method's energies, and r²SCAN+rVV10's quantum vibrations of the atoms that the zero-point terms cover, with those under 50 cm⁻¹ raised to that. The spread is that of the methods with dispersion. It isn't the whole error, since tunnelling, other paths, anharmonic motion and the other atoms' entropy are left out. None is given where a barrier is too low for the theory, or from a molecule that the method binds by under 3kT. They haven't been checked against measurements, and aren't rates of growth or etching.", "tables": [{"of": "From the surface before the step over the saddle. The products lie above this saddle, so the whole step can be far slower.", "rates": [{"celsius": 25, "log10_per_second": {"r²SCAN+rVV10": 10.8, "rev-vdW-DF2": 10.4, "RPBE": 10.4}, "spread_in_decades": 0.4}, {"celsius": 250, "log10_per_second": {"r²SCAN+rVV10": 11.5, "rev-vdW-DF2": 11.3, "RPBE": 11.3}, "spread_in_decades": 0.2}, {"celsius": 600, "log10_per_second": {"r²SCAN+rVV10": 11.9, "rev-vdW-DF2": 11.8, "RPBE": 11.8}, "spread_in_decades": 0.1}]}, {"of": "Backwards from the path's end over the saddle.", "rates": [{"celsius": 25, "log10_per_second": {"r²SCAN+rVV10": 7.0, "rev-vdW-DF2": 6.9, "RPBE": 5.8}, "spread_in_decades": 0.1}, {"celsius": 250, "log10_per_second": {"r²SCAN+rVV10": 9.4, "rev-vdW-DF2": 9.3, "RPBE": 8.7}, "spread_in_decades": 0.1}, {"celsius": 600, "log10_per_second": {"r²SCAN+rVV10": 10.6, "rev-vdW-DF2": 10.6, "RPBE": 10.2}, "spread_in_decades": 0.0}]}]}, "notes": ["In the surface after the step the other adsorbed Br atoms are in the lowest arrangement that was relaxed for this record, so the energies to the gas include their rearranging.", "In rev-vdW-DF2 the atoms' moments differ much from r²SCAN+rVV10's in the surface before the step, the surface after the step, the saddle and the path's end.", "In RPBE the atoms' moments differ much from r²SCAN+rVV10's in the surface before the step, the surface after the step, the saddle and the path's end."], "states": {"about": "All of these are r²SCAN+rVV10's, unless a key names another method. An atom's number is its place in the cell, and a bonded neighbour is any atom within about 1.3 times the sum of the covalent radii, which at a saddle can be a mere contact. Energies count from the surface before the step, with any arriving gas far away. An imaginary wavenumber is from DFT's curvature along a direction that the optimiser's model gave, so its size is a lower limit. Atoms' moments are Hirshfeld's. Where a molecule has no bound empty level, its LUMO is a state of its box. A d band's centre is taken from 10 eV below the Fermi level to 5 eV above. The dipole is the whole cell's, and is positive where its positive end is on top.", "in_order": [{"state": "the surface before the step", "is": "a minimum", "energy_eV": 0.0, "lengths_Å": {"Rh65–Br68": 4.8, "Rh49–Br68": 2.56, "Rh50–Br68": 2.56, "Rh61–Br68": 2.57}, "bonded_neighbours_Å": {"Rh49": "Br68 2.56, 9 Rh at 2.64 to 2.72", "Rh50": "Br68 2.56, 9 Rh at 2.65 to 2.70", "Rh61": "Br68 2.57, 9 Rh at 2.63 to 2.71", "Rh65": "Rh56 2.44, Rh55 2.44, Rh51 2.62, Br66 2.48", "Br68": "Rh49 2.56, Rh50 2.56, Rh61 2.57"}, "bader_charges_e": {"Rh49": 0.06, "Rh50": 0.06, "Rh61": 0.07, "Rh65": 0.17, "Br68": -0.29}, "moments_muB": {"cell": 3.27, "Rh49": -0.18, "Rh50": -0.15, "Rh61": -0.16, "Rh65": -0.26, "Br68": -0.02}, "work_function_eV": 4.91, "d_band_centres_from_the_fermi_level_eV": {"Rh49": -2.13, "Rh50": -2.14, "Rh61": -2.13, "Rh65": -1.45}, "cell's_moment_by_method_muB": {"r²SCAN+rVV10": 3.3, "rev-vdW-DF2": 0.0, "RPBE": 0.0}, "dipole_e_Å": 0.17}, {"state": "the path's start", "is": "a minimum", "energy_eV": 0.0, "lengths_Å": {"Rh65–Br68": 4.8, "Rh49–Br68": 2.56, "Rh50–Br68": 2.56, "Rh61–Br68": 2.57}}, {"state": "the saddle", "is": "a saddle", "energy_eV": 0.11, "lengths_Å": {"Rh65–Br68": 4.16, "Rh49–Br68": 2.57, "Rh50–Br68": 2.55, "Rh61–Br68": 2.58}, "angles_deg": {"Rh49–Br68–Rh65": 105, "Rh50–Br68–Rh65": 50, "Rh61–Br68–Rh65": 107}, "imaginary_wavenumber_per_cm": 37, "bonded_neighbours_Å": {"Rh49": "Br68 2.57, 9 Rh at 2.64 to 2.72", "Rh50": "Br68 2.55, 9 Rh at 2.65 to 2.75", "Rh61": "Br68 2.58, 9 Rh at 2.63 to 2.71", "Rh65": "Rh55 2.43, Rh51 2.48, Rh56 2.79, Br66 2.49", "Br68": "Rh50 2.55, Rh49 2.57, Rh61 2.58"}, "bader_charges_e": {"Rh49": 0.05, "Rh50": 0.04, "Rh61": 0.06, "Rh65": 0.18, "Br68": -0.3}, "moments_muB": {"cell": 2.38, "Rh49": -0.17, "Rh50": -0.15, "Rh61": -0.14, "Rh65": -0.86, "Br68": -0.02}, "work_function_eV": 4.78, "dipole_e_Å": 0.24, "other_bonds_since_the_reactants": "Rh56–Br66 formed"}, {"state": "the path's end", "is": "a minimum", "energy_eV": -0.22, "lengths_Å": {"Rh65–Br68": 2.53, "Rh49–Br68": 3.2, "Rh50–Br68": 2.5, "Rh61–Br68": 3.09}, "bonded_neighbours_Å": {"Rh49": "9 Rh at 2.64 to 2.70", "Rh50": "Br68 2.50, 10 Rh at 2.66 to 2.70", "Rh61": "9 Rh at 2.62 to 2.70", "Rh65": "Br66 2.43, Br68 2.53, Rh55 2.53, Rh51 2.55, Rh50 2.68", "Br68": "Rh50 2.50, Rh65 2.53"}, "bader_charges_e": {"Rh49": 0.02, "Rh50": 0.05, "Rh61": 0.02, "Rh65": 0.24, "Br68": -0.34}, "moments_muB": {"cell": 3.34, "Rh49": -0.35, "Rh50": -0.12, "Rh61": -0.3, "Rh65": -0.01, "Br68": -0.01}, "work_function_eV": 4.96, "dipole_e_Å": 0.14, "other_bonds_since_the_reactants": "Rh50–Rh65 and Rh56–Br66 formed, and Rh56–Rh65 and Rh60–Br66 parted"}, {"state": "the surface after the step", "is": "a minimum", "bonded_neighbours_Å": {"Rh49": "9 Rh at 2.63 to 2.71", "Rh50": "Br69 2.56, 9 Rh at 2.61 to 2.75", "Rh61": "Br69 2.55, 9 Rh at 2.60 to 2.73"}, "bader_charges_e": {"Rh49": -0.02, "Rh50": 0.04, "Rh61": 0.04}, "moments_muB": {"cell": 2.91, "Rh49": -0.41, "Rh50": -0.22, "Rh61": -0.19}, "work_function_eV": 4.9, "cell's_moment_by_method_muB": {"r²SCAN+rVV10": 2.9, "rev-vdW-DF2": 0.0, "RPBE": 0.0}, "dipole_e_Å": 0.17}, {"state": "the leaving gas", "is": "a molecule of RhBr₂", "lengths_Å": {"Rh65–Br68": 2.34}, "bonded_neighbours_Å": {"Rh65": "Br68 2.34, Br66 2.34", "Br68": "Rh65 2.34"}, "bader_charges_e": {"Rh65": 0.74, "Br68": -0.37}, "moments_muB": {"molecule": 3.0, "Rh65": 2.28, "Br66": 0.36, "Br68": 0.36}, "homo_lumo_gap_eV": {"r²SCAN+rVV10": 0.92}}]}, "structures": {"about": "Positions in Å of the reacting groups and the atoms that hold them, with the vacuum along +z. The minima and saddles are r²SCAN+rVV10's. The slab is periodic in its plane, so two bonded atoms may be printed a cell apart.", "the path's start": "Rh49 5.37 -3.08 12.52; Rh50 4.01 -0.76 12.53; Rh51 2.68 1.54 12.54; Rh55 5.35 1.54 12.46; Rh56 3.99 3.92 12.48; Rh60 6.69 3.89 12.59; Rh61 8.05 6.18 12.52; Rh65 4.24 2.48 14.42; Br66 6.23 3.81 15.07; Br68 4.03 -2.32 14.57", "the saddle": "Rh49 5.36 -3.07 12.52; Rh50 4.01 -0.73 12.58; Rh51 2.65 1.54 12.50; Rh55 5.37 1.54 12.41; Rh56 4.00 3.86 12.56; Rh60 6.68 3.88 12.56; Rh61 8.04 6.18 12.52; Rh65 4.12 1.84 14.47; Br66 5.57 3.81 14.87; Br68 4.03 -2.32 14.58", "the path's end": "Rh49 5.36 -3.08 12.50; Rh50 4.03 -0.78 12.52; Rh51 2.68 1.53 12.51; Rh55 5.34 1.55 12.47; Rh56 4.02 3.87 12.56; Rh60 6.69 3.86 12.49; Rh61 8.05 6.16 12.51; Rh65 4.08 0.95 14.57; Br66 4.15 3.34 14.99; Br68 3.89 -1.55 14.89"}, "notes_on_the_results": {"doubts": ["Another form of this site took a further ligand with no barrier as DFT relaxed it, and ended 0.30 eV below the one from which the first paths were sought.", "In r²SCAN+rVV10 this slab is slightly lower with weak magnetic moments, which are probably an artefact of the functional.", "At the saddle none of the step's own bonds is clearly forming or breaking: each is either well beyond a bond's length or little changed by the unstable mode, in which Br66 moves most. So it's either a very loose saddle or that of another motion on the way, such as a group's turning. Values that rest on it are this path's, and a better path may lie lower."]}, "run_times": ["search for an adatom's site with the learned potential PET-MAD and D3(BJ), 2 runs (70 atoms): 381 to 392 s each on 16 vCPUs (Intel Xeon).", "r²SCAN+rVV10 relaxation, with the learned potential PET-MAD choosing the steps, 13 runs (67 to 70 atoms): 635 to 2,548 s each on 16 vCPUs (AMD EPYC 9755, Intel Xeon, Intel Xeon 6975P-C, Intel Xeon Platinum 8488C).", "r²SCAN+rVV10 single point, with a search for lower electronic states, 17 runs (67 to 70 atoms): 458 to 4,378 s each on 16 vCPUs (AMD EPYC, AMD EPYC 9755, Intel Xeon, Intel Xeon 6975P-C).", "r²SCAN+rVV10 relaxations of a molecule in the DFT code, from several shapes and spins (3 atoms): 1,728 s on 8 vCPUs (Intel Xeon).", "starts for a second search with the learned potential PET-MAD and D3(BJ), 2 runs (70 atoms): 215 to 216 s each on 8 vCPUs (AMD EPYC).", "searches for saddles and their ends with a learned potential, and not DFT, 7 runs (70 atoms): 10 to 90 s each on one shared H100.", "single points on a second search's paths with the learned potential PET-MAD and D3(BJ), 2 runs (70 atoms): 35 to 37 s each on 4 vCPUs (Intel Xeon).", "search for the step's paths with the learned potential PET-MAD and D3(BJ), 2 runs (70 atoms): 285 to 688 s each on 16 vCPUs (Intel Xeon).", "r²SCAN+rVV10 search for saddles and their ends in the DFT code, with the learned potential PET-MAD choosing the steps, 2 runs (70 atoms): 6,372 to 10,826 s each on 16 vCPUs (AMD EPYC 9755, Intel Xeon).", "relaxations with the learned potential PET-MAD and D3(BJ) (67 atoms): 466 s on 8 vCPUs (AMD EPYC).", "r²SCAN+rVV10 relaxation of a molecule in the DFT code, with the learned potential PET-MAD choosing the steps, 2 runs (3 atoms): 120 to 362 s each on 8 vCPUs (AMD EPYC 9755).", "r²SCAN+rVV10 single point of a molecule in the DFT code, with a search for lower electronic states, 2 runs (3 atoms): 90 to 176 s each on 8 vCPUs (AMD EPYC 9755).", "rev-vdW-DF2 single point of a molecule in the DFT code, with a search for lower electronic states (3 atoms): 57 s on 8 vCPUs (Intel Xeon).", "RPBE single point of a molecule in the DFT code, with a search for lower electronic states (3 atoms): 91 s on 8 vCPUs (Intel Xeon).", "rev-vdW-DF2 single point, with a search for lower electronic states, 2 runs (70 atoms): 276 to 370 s each on 16 vCPUs (AMD EPYC 9755, Intel Xeon 6975P-C).", "RPBE single point, with a search for lower electronic states, 2 runs (70 atoms): 268 to 390 s each on 16 vCPUs (AMD EPYC 9755, Intel Xeon 6975P-C).", "rev-vdW-DF2 single points on 3 structures in the DFT code, with a search for lower electronic states (70 atoms): 472 s on 16 vCPUs (AMD EPYC).", "RPBE single points on 3 structures in the DFT code, with a search for lower electronic states (70 atoms): 565 s on 16 vCPUs (AMD EPYC).", "r²SCAN+rVV10 force constants by finite differences in the DFT code, 6 runs (67 to 70 atoms): 1,615 to 6,412 s each on 16 vCPUs (AMD EPYC, AMD EPYC 9755, Intel Xeon Platinum 8488C).", "r²SCAN+rVV10 force constants by finite differences in the DFT code (3 atoms): 247 s on 8 vCPUs (Intel Xeon).", "relaxations with a learned potential, and not DFT (70 atoms): 1 s on one shared H100.", "r²SCAN+rVV10 rough relaxation of a proposed saddle across its mode in the DFT code, with the learned potential PET-MAD choosing the steps (70 atoms): 988 s on 16 vCPUs (AMD EPYC 9755).", "rev-vdW-DF2 single points on 2 structures in the DFT code, with a search for lower electronic states (70 atoms): 748 s on 16 vCPUs (AMD EPYC 9755).", "RPBE single points on 2 structures in the DFT code, with a search for lower electronic states (70 atoms): 648 s on 16 vCPUs (AMD EPYC 9755)."]}